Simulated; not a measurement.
{"formula": "TaP", "space_group": "P-6m2", "property": "optical response and colour of a metal", "method": {"name": "r²SCAN", "program": "dft", "known_error": "In our tests on 21 metals, its reflectance near 633 nm missed the measured one by 4 percentage points in the median, but by 19 to 28 in copper, TiN and AuAl₂, and in an earlier test by 38 in VN."}, "notes": ["The spectrum is that of independent particles, without local fields or spin–orbit coupling. The free electrons' damping isn't calculated, but taken as 0.1 eV. The transitions between bands are smeared by 0.1 eV, and their lifetimes, which would smooth peaks and dips, are left out.", "A reflectance is a flat surface's at normal incidence, and the colour is that of its mirror reflection in daylight. They and ε are means over polarisations. The film is free-standing and has that mean ε, and the sunlight is AM1.5G. The sphere is far smaller than the wavelength, and a value for a range is a mean over photon energy.", "The lowest plasmon is taken as the first energy at which ε₁ rises through zero with an ε₂ under 2, or under 5 if that zero is sharp. The strongest peak of energy loss can lie far higher. Over 8 eV ε₁ often grazes zero, so the plasmon can be many eV wide, and another zero could have counted. Its energy hasn't been tested against measurement."], "caution": "The crystal's structure or ground state is in some doubt; see the notes after the results.", "structure": {"cell": {"a": 3.315, "c": 3.316}, "sites": [["Ta", "1a", 0, 0, 0], ["P", "1d", "1/3", "2/3", 0.5]], "relaxed_in": "r²SCAN", "starting_structure": "a calculated one from the Alexandria database"}, "values": {"unscreened_plasma_energy_of_free_electrons_eV": 2.16, "least_unscreened_plasma_energy_over_polarisations_eV": 1.94, "polarisation_of_plasmon_and_onset": "along c", "lowest_plasmon_eV": 21.58, "interband_onset_eV": null, "reflectance_percent": {"450 nm": 45, "550 nm": 48, "633 nm": 50, "650 nm": 51}, "permittivity_at_633_nm": {"ε1": 13, "ε2": 22}, "interband_ε2": {"0.5 eV": 12, "0.75 eV": 18, "1 eV": 18, "1.25 eV": 18, "1.5 eV": 19, "2 eV": 22, "3 eV": 15, "5 eV": 13}, "colour_CIELAB": {"L*": 75, "a*": 0, "b*": 4, "C*": 4}, "sunlight_absorbed_by_an_opaque_piece_percent": 52, "daylight_through_a_10_nm_film_percent": 21, "width_of_hyperbolic_range_eV": 0.0, "absorption_of_a_small_sphere_in_water_um2_per_um3": {"400 to 700 nm": 9.9, "700 to 1350 nm": 3.0}, "mean_interband_ε2_from_800_to_2500_nm": 17}, "ground_state": {"method": "r²SCAN", "program": "dft", "energy_above_hull_meV_per_atom": 5, "magnetic_order": "none"}, "notes_on_the_results": {"notes": ["The free electrons' plasma energy is 2.16 eV (1.9 across c and 2.5 along c). The plasmon is given for light polarised along c, where the crystal conducts best. That polarisation's ε₁ first rises through zero at 0.39 eV, but with an ε₂ of 14 that is too damped to count as a plasmon. The lowest zero that is sharp, or has little loss, is the plasmon at 21.58 eV.", "Up to 8 eV, the mean ε₂ of the transitions between bands has local peaks of 23 at 1.8 eV, 15 at 3.8 eV and 15 at 5.6 eV. For light polarised along c, the ε₂ of the transitions between bands is already over 1 at 0.3 eV, the lowest energy that is looked at, so no onset is given. A clear window, in which it stays under 1 just above the plasmon, is looked for only where the plasmon lies under 5 eV.", "At 633 nm, depending on the polarisation, it reflects 49% across c and 53% along c, a contrast of 4 points.", "The absorption of a small sphere of it in water has no strong, clear peak between 0.5 and 5 eV, but rises to 28 μm² per μm³ by 5 eV. The sphere's plasmon needs ε₁ near −3.5 and a small ε₂.", "From 5.73 eV to 6.30 eV, ε₁ is negative for one polarisation and positive for another, and that is the widest of several such stretches. But to count as hyperbolic it has to be larger in size than ε₂ in both, and no such range is 0.05 eV wide. Within that stretch it comes nearest at 5.93 eV, where ε is 2.2 + 15i across c and −2.1 + 14i along c.", "The remaining notes are on the crystal's structure and ground state.", "The crystal lies 5 meV per atom above another structure of this formula, one from the Materials Project in space group I4_1md."]}, "run_times": {"this_property": ["r²SCAN single point with independent-particle optics (2 atoms, 13×13×13 k-mesh, 26 bands, k·p interpolation between the k-points): 18 s on 4 vCPUs (AMD EPYC)."]}}